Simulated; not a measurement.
{"formula": "Y8Pt", "space_group": "P-62m", "property": "electric field gradients and quadrupole couplings", "method": {"name": "r²SCAN", "program": "our DFT code", "known_error": "In our tests on 74 crystals, none a known magnet or with a U, 83 quadrupole couplings lay typically 10% from the measured ones, but small ones can be far off, and in four salts with nearly degenerate d orbitals Fe's Mössbauer splittings were mostly 1.6 to 3 times too large."}, "notes": ["The gradients are for atoms at rest. Vzz is the tensor's principal value of largest size. A site's number counts its element's sites in the structure's order. The gradients are calculated with harder PAW data than usual, which can change the gradients at elements other than Pt by about a tenth.", "Spin–orbit coupling is left out, which can move the gradients at and beside Pt. In our tests it moved some heavy elements' by next to nothing, and Bi's in Bi₂Se₃ by over half.", "The gradient at Pt is what is left of large parts that cancel. In our repeats of gradients over 0.3 × 10²¹ V/m² that passed our other checks, our DFT code's and VASP's sizes differed by over a quarter at 3 of 36 sites of Pd and 12 of 55 of Pt.", "The gradients are those of the magnetic state, whose order, uneven filling of the orbitals or slight distortion can give a site a gradient or an asymmetry that the structure's symmetry forbids. Where it makes a site's atoms differ, the largest is given."], "caution": "Some of these results are doubtful; see the notes after them.", "structure": {"cell": {"a": 9.21, "c": 3.731}, "sites": [["Y", "2c", "1/3", "2/3", 0], ["Y", "3f", 0.2405, 0, 0], ["Y", "3g", 0.6087, 0, 0.5], ["Pt", "1b", 0, 0, 0.5]], "relaxed_in": "r²SCAN", "starting_structure": "a calculated one from the Open Quantum Materials Database"}, "values": {"sites": {"Y1": {"Vzz_1e21_V_per_m2": -0.56, "asymmetry": 0.0}, "Y2": {"Vzz_1e21_V_per_m2": -3.88, "asymmetry": 0.54}, "Y3": {"Vzz_1e21_V_per_m2": 5.67, "asymmetry": 0.28}}}, "ground_state": {"method": "r²SCAN", "program": "our DFT code", "energy_above_hull_meV_per_atom": 37, "magnetic_order": "ferromagnetic", "kind_of_order_is_decided_in_this_method": false}, "notes_on_the_results": {"notes": ["By Löwdin's projections, Pt's d orbitals hold 9.03 electrons, and dxy + dx²−y² − (dxz + dyz)/2 − dz² is −0.01, with z along the axis of Vzz. These counts move charge from anions to cations, so they compare only between sites with like neighbours, and to about 0.03 electron. A positive imbalance makes Vzz more positive, but uneven p orbitals, which aren't counted, often outweigh it.", "At Y1, Y2 and Y3, a coarser mesh of k-points may change the gradient by up to a quarter, or by 0.04 × 10²¹ V/m² where it is small.", "The remaining notes are on the crystal's structure and ground state.", "The magnetic order is undecided, since the lowest states are too close to rank with confidence. DFT often gives a metal weak moments that the real one lacks, so this one's may not be real.", "Spin–orbit coupling takes the ground state's density of states at the Fermi level from 0.95 to 1.16 per eV per atom. So large a change may come from a sharp peak, and is then unreliable."]}, "run_times": {"this_property": ["Our DFT code, r²SCAN single point with electric field gradients, 2 runs (9 atoms, spin-polarised, 800 eV cutoff): 2.4 min (833 k-points) and 5.6 min (1,782 k-points) on 16 vCPUs (AMD EPYC).", "Our DFT code, r²SCAN single point (9 atoms, 468 k-points, spin-polarised): 49 s on 16 vCPUs (AMD EPYC).", "Together these used 2.3 vCPU-hours."]}}